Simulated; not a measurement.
{"material": "amorphous SiO₂/largely crystalline HfO₂ with an oxide layer of 75% Be and 25% Ta", "family": "dipole layers between amorphous silica and largely crystalline hafnia", "design": {"dopant": "Be", "codopant": "Ta", "share": 25}, "added_cations_1e14_per_cm2": {"Be": 5.44, "Ta": 1.81}, "method": "Learned potentials made this structure. NEP89 quenched the two films, and PET-MAD relaxed them, and then, with every mass set to 25 u, melted the middle of the stack at 5000 K, held it at 3200 K for 4.5 ps, cooled it to 1400 K in 9 ps and then to 100 K, and relaxed it. r²SCAN at 500 eV (PAW, Γ point, dipole correction) then relaxed it for up to 12 steps, towards 0.12 eV/Å. Atoms tagged 0 stayed where the potentials put them, and those tagged 2 moved as one body. The undoped stacks' and crystalline oxides' values were calculated beforehand in the DFT code, with the same PAW files. A threshold shift is the vacuum step of a blank, which is the same stack with a layer of HfO₂, less this stack's.", "check_against_measurements": "This method missed its check: for six elements, differences between mean shifts were 0.32 V off, where 0.25 was allowed and predicting no change gives 0.44. That supports a large change's direction, and not its size. The other quantities are unchecked. No measured shift was compared for Be.", "limits": "There is no silicon channel, gate metal or fixed charge, and the layer was put at the interface by hand. The potentials have no explicit long-range electrostatics. PET-MAD's energies favour large dipoles more than r²SCAN's do, so it probably exaggerates differences between layers. The slab's free faces can set its gap. The melt's height is fixed by an assumed volume for each oxide, which the added thickness mostly repeats.", "note": "This is one small glass. Its step scatters from glass to glass by 0.6 to 1.2 V, depending on the layer, so only the mean of many is a prediction. A state's shares are as the DFT code divides it among the atoms, and another division would give other shares.", "zero_of_the_shifts": "The blank only adds HfO₂ to HfO₂, which should shift nothing, yet its vacuum step lies 0.26 ± 0.05 V from that of the stack with no layer, for an unknown cause. So the zero of these shifts is unsure by about that much, and those from the blank were mostly more negative than the measured ones.", "threshold_shift_of_all_cells_V": {"mean": 0.172, "standard_error": 0.075, "cells": 128, "mean_from_the_stack_with_no_layer": 0.437}, "r2SCAN": {"vacuum_step_hafnia_less_silica_eV": -0.478, "slab_gap_eV": 4.192, "highest_filled_state_shares": {"O": 0.95, "Si": 0.0, "Hf": 0.04, "Ta": 0.0, "Be": 0.0}, "lowest_empty_state_shares": {"O": 0.37, "Si": 0.01, "Hf": 0.17, "Ta": 0.44, "Be": 0.0}, "threshold_shift_V": -1.167, "largest_force_left_eV_per_angstrom": 0.088, "dopants": {"Be": {"effective_coordination_number": 3.32, "oxygen_bond_angstrom": 1.604, "share_of_its_oxygens_on_Si": 0.65, "share_of_its_oxygens_on_Hf": 0.41}, "Ta": {"effective_coordination_number": 5.54, "oxygen_bond_angstrom": 1.98, "share_of_its_oxygens_on_Si": 0.17, "share_of_its_oxygens_on_Hf": 0.83}}, "Si_O_Si_bridges": 40, "oxygens_on_one_Si": 16, "O_O_bonds": 0}, "structure_from_the_learned_potentials": {"cell_angstrom": [10.5, 10.5, 28.0], "elements": "O O O O O O Si Si Si O O O Si O Si Si Si Si O O O O O Si O O O Si O O Si O O O Si O O O Si O O Si O O O O O Si Si O Si O O O O O Si O O Si O Si O Si Si Si O O Si O O O O Hf Hf O Hf Hf O O Hf O O O Hf O O O O O O O Hf O Hf O O O O O Hf Hf O O O Hf Hf Hf O Hf O Hf O O O Hf O Hf O O O O O Hf O O O O O Hf O O Hf O Hf O O O Hf O O Hf Hf O Ta O O Be O Be O O O Be O O Be Be O O Be Ta O", "tags": "1100110000001101000110000111010110110110110000010000101110000101010101111222211212222121212221212122212221121111211212122121111222121111111122121111111111111111111", "positions_angstrom": [[3.076, 4.698, 10.238], [0.681, 7.545, 11.954], [2.245, 6.961, 5.973], [9.739, 0.756, 5.186], [6.948, 1.921, 11.411], [6.665, 10.059, 10.48], [4.377, 3.445, 6.754], [8.325, 4.834, 6.534], [2.793, 5.748, 6.901], [3.972, 4.904, 6.122], [1.731, 2.239, 8.824], [9.006, 8.667, 5.514], [3.63, 5.497, 14.368], [2.275, 5.471, 15.234], [6.05, 4.673, 8.762], [5.904, 0.703, 11.422], [5.438, 9.182, 6.59], [8.047, 7.608, 6.311], [8.058, 1.578, 6.957], [2.803, 2.721, 11.5], [3.03, 7.408, 10.619], [2.16, 9.079, 7.723], [0.265, 2.458, 6.763], [9.608, 6.411, 8.545], [4.755, 3.789, 8.314], [7.011, 3.898, 9.745], [6.434, 8.305, 14.73], [2.436, 9.45, 13.947], [3.973, 8.956, 5.915], [8.483, 4.036, 11.727], [6.451, 1.424, 6.835], [5.634, 4.102, 12.034], [1.547, 2.816, 14.04], [10.213, 9.863, 7.393], [9.855, 4.785, 11.288], [0.513, 3.82, 10.61], [1.187, 9.284, 5.316], [5.323, 5.914, 9.627], [4.93, 0.552, 14.438], [9.506, 5.06, 7.647], [9.543, 5.921, 10.124], [7.412, 6.963, 14.617], [5.422, 9.258, 8.234], [1.712, 4.614, 7.373], [3.032, 2.526, 6.64], [6.487, 8.022, 6.184], [5.645, 2.652, 6.122], [3.69, 6.199, 9.734], [9.346, 2.083, 6.097], [3.34, 6.514, 8.214], [2.411, 8.58, 6.188], [6.914, 4.845, 7.381], [8.549, 0.156, 15.289], [8.411, 7.38, 7.92], [0.997, 9.234, 9.942], [2.0, 0.152, 14.927], [1.992, 3.284, 10.2], [0.404, 7.352, 8.317], [8.251, 6.157, 5.598], [1.647, 2.975, 7.395], [6.047, 0.08, 6.031], [1.774, 8.414, 11.164], [5.942, 1.275, 8.368], [7.002, 3.516, 11.313], [10.173, 9.781, 5.772], [5.606, 10.472, 9.266], [8.738, 3.546, 5.613], [4.599, 0.674, 10.377], [0.667, 8.96, 8.337], [4.106, 9.547, 14.366], [10.429, 5.155, 12.814], [5.358, 0.561, 12.894], [2.392, 9.459, 12.306], [2.009, 4.35, 21.282], [9.006, 4.344, 21.288], [0.257, 0.208, 20.99], [0.262, 6.933, 22.383], [7.249, 8.343, 18.694], [10.059, 5.817, 15.422], [7.26, 5.459, 21.003], [0.128, 7.04, 13.827], [7.26, 0.21, 20.997], [5.511, 5.79, 22.814], [0.241, 2.93, 20.799], [3.758, 1.68, 22.383], [8.817, 6.97, 18.419], [2.007, 0.54, 22.8], [9.319, 2.322, 14.196], [5.505, 2.978, 22.767], [3.635, 8.731, 17.027], [2.017, 8.233, 22.746], [3.776, 8.182, 20.794], [0.253, 1.682, 22.382], [6.977, 5.739, 13.716], [3.767, 6.935, 22.382], [4.016, 5.992, 17.284], [9.012, 8.231, 22.76], [5.433, 1.455, 18.994], [2.013, 5.794, 22.806], [2.0, 2.98, 22.749], [5.512, 9.595, 21.278], [0.307, 7.607, 18.8], [9.008, 0.535, 22.808], [3.761, 0.21, 20.988], [5.517, 8.232, 22.758], [2.006, 9.803, 17.254], [4.046, 7.706, 18.63], [5.511, 4.344, 21.29], [5.371, 4.068, 19.022], [9.318, 10.333, 17.158], [1.878, 9.305, 19.153], [3.778, 2.534, 18.752], [5.503, 0.535, 22.805], [2.308, 3.997, 19.098], [3.275, 4.604, 12.991], [7.256, 1.681, 22.39], [5.472, 9.187, 19.199], [9.008, 9.594, 21.28], [5.962, 6.772, 18.541], [9.015, 5.788, 22.812], [3.766, 2.931, 20.801], [7.565, 9.157, 16.942], [3.764, 5.457, 20.998], [5.792, 5.176, 17.301], [2.154, 6.789, 18.697], [7.892, 4.47, 18.348], [6.736, 2.959, 14.155], [8.999, 2.978, 22.765], [7.254, 2.928, 20.804], [2.01, 9.599, 21.274], [9.016, 9.512, 19.132], [0.258, 5.456, 20.997], [2.15, 5.059, 17.379], [0.539, 0.832, 16.859], [10.399, 3.891, 14.666], [6.17, 3.107, 16.7], [0.212, 5.598, 17.96], [2.926, 1.077, 17.635], [2.071, 1.993, 15.91], [3.533, 3.398, 16.838], [0.256, 8.181, 20.797], [7.264, 6.935, 22.389], [6.95, 2.558, 18.637], [7.266, 8.18, 20.799], [9.011, 5.434, 17.129], [7.397, 6.272, 16.197], [4.095, 1.853, 14.933], [7.193, 9.698, 15.514], [4.922, 4.605, 14.998], [2.428, 3.27, 12.936], [8.754, 3.782, 16.043], [0.234, 8.698, 17.122], [0.905, 3.544, 16.426], [4.923, 8.159, 14.446], [6.205, 0.466, 15.392], [8.214, 1.548, 17.462], [4.781, 3.116, 15.763], [6.17, 4.412, 13.793], [8.8, 7.67, 14.136], [4.182, 6.942, 14.018], [4.05, 4.103, 11.71], [7.846, 2.091, 15.359], [1.582, 8.206, 14.498]]}, "structure_after_r2SCAN": {"cell_angstrom": [10.5, 10.5, 28.0], "elements": "O O O O O O Si Si Si O O O Si O Si Si Si Si O O O O O Si O O O Si O O Si O O O Si O O O Si O O Si O O O O O Si Si O Si O O O O O Si O O Si O Si O Si Si Si O O Si O O O O Hf Hf O Hf Hf O O Hf O O O Hf O O O O O O O Hf O Hf O O O O O Hf Hf O O O Hf Hf Hf O Hf O Hf O O O Hf O Hf O O O O O Hf O O O O O Hf O O Hf O Hf O O O Hf O O Hf Hf O Ta O O Be O Be O O O Be O O Be Be O O Be Ta O", "tags": "1100110000001101000110000111010110110110110000010000101110000101010101111222211212222121212221212122212221121111211212122121111222121111111122121111111111111111111", "positions_angstrom": [[3.044, 4.635, 10.17], [0.632, 7.421, 11.905], [2.245, 6.961, 5.973], [9.739, 0.756, 5.186], [7.068, 1.822, 11.358], [6.828, 9.998, 10.358], [4.377, 3.445, 6.754], [8.325, 4.834, 6.534], [2.793, 5.748, 6.901], [3.972, 4.904, 6.122], [1.731, 2.239, 8.824], [9.006, 8.667, 5.514], [3.561, 5.311, 14.256], [2.172, 5.283, 15.07], [6.05, 4.673, 8.762], [6.097, 0.555, 11.404], [5.438, 9.182, 6.59], [8.047, 7.608, 6.311], [8.058, 1.578, 6.957], [2.808, 2.598, 11.39], [2.975, 7.321, 10.6], [2.16, 9.079, 7.723], [0.265, 2.458, 6.763], [9.608, 6.411, 8.545], [4.755, 3.789, 8.314], [7.016, 3.837, 9.688], [6.38, 8.088, 14.537], [2.419, 9.263, 13.823], [3.973, 8.956, 5.915], [8.481, 3.968, 11.664], [6.451, 1.424, 6.835], [5.592, 3.915, 11.914], [1.464, 2.604, 13.862], [10.213, 9.863, 7.393], [9.842, 4.724, 11.217], [0.491, 3.779, 10.521], [1.187, 9.284, 5.316], [5.31, 5.884, 9.643], [4.939, 0.326, 14.307], [9.506, 5.06, 7.647], [9.519, 5.899, 10.103], [7.36, 6.746, 14.45], [5.422, 9.258, 8.234], [1.712, 4.614, 7.373], [3.032, 2.526, 6.64], [6.487, 8.022, 6.184], [5.645, 2.652, 6.122], [3.67, 6.14, 9.728], [9.346, 2.083, 6.097], [3.34, 6.514, 8.214], [2.411, 8.58, 6.188], [6.914, 4.845, 7.381], [8.449, -0.087, 15.073], [8.411, 7.38, 7.92], [0.955, 9.201, 9.935], [1.94, -0.049, 14.77], [1.977, 3.254, 10.163], [0.404, 7.352, 8.317], [8.251, 6.157, 5.598], [1.647, 2.975, 7.395], [6.047, 0.08, 6.031], [1.706, 8.306, 11.117], [5.942, 1.275, 8.368], [7.014, 3.413, 11.247], [10.173, 9.781, 5.772], [5.682, 10.451, 9.257], [8.738, 3.546, 5.613], [4.73, 0.576, 10.441], [0.667, 8.96, 8.337], [4.08, 9.359, 14.192], [10.448, 5.024, 12.728], [5.671, 0.214, 12.876], [2.351, 9.357, 12.206], [1.885, 4.025, 21.042], [8.882, 4.019, 21.048], [0.133, -0.117, 20.751], [0.138, 6.608, 22.144], [7.136, 8.072, 18.464], [9.97, 5.567, 15.28], [7.136, 5.134, 20.764], [0.121, 6.852, 13.785], [7.136, -0.115, 20.758], [5.387, 5.465, 22.575], [0.117, 2.605, 20.56], [3.634, 1.355, 22.144], [8.706, 6.697, 18.227], [1.883, 0.215, 22.561], [9.234, 2.081, 14.001], [5.382, 2.653, 22.528], [3.534, 8.43, 16.792], [1.893, 7.908, 22.507], [3.652, 7.857, 20.555], [0.129, 1.357, 22.143], [6.905, 5.534, 13.538], [3.643, 6.61, 22.143], [3.904, 5.691, 17.108], [8.889, 7.906, 22.521], [5.337, 1.152, 18.769], [1.889, 5.468, 22.567], [1.876, 2.655, 22.51], [5.388, 9.27, 21.039], [0.193, 7.34, 18.566], [8.885, 0.21, 22.568], [3.637, -0.115, 20.749], [5.393, 7.907, 22.518], [1.904, 9.516, 16.997], [3.933, 7.416, 18.402], [5.388, 4.019, 21.051], [5.26, 3.764, 18.802], [9.231, 10.065, 16.941], [1.746, 9.008, 18.899], [3.689, 2.223, 18.524], [5.379, 0.21, 22.566], [2.187, 3.667, 18.868], [3.241, 4.414, 12.892], [7.132, 1.356, 22.15], [5.357, 8.897, 18.959], [8.884, 9.269, 21.041], [5.862, 6.499, 18.31], [8.891, 5.463, 22.572], [3.642, 2.606, 20.562], [7.507, 8.858, 16.713], [3.64, 5.132, 20.759], [5.682, 4.897, 17.099], [2.039, 6.502, 18.486], [7.789, 4.176, 18.169], [6.655, 2.747, 13.992], [8.875, 2.653, 22.526], [7.13, 2.603, 20.565], [1.886, 9.274, 21.035], [8.916, 9.225, 18.899], [0.134, 5.131, 20.758], [2.029, 4.784, 17.212], [0.441, 0.574, 16.664], [10.303, 3.655, 14.481], [6.072, 2.829, 16.504], [0.097, 5.316, 17.794], [2.838, 0.78, 17.406], [1.976, 1.759, 15.735], [3.441, 3.114, 16.606], [0.132, 7.856, 20.558], [7.14, 6.61, 22.15], [6.847, 2.26, 18.425], [7.142, 7.854, 20.56], [8.899, 5.16, 16.966], [7.311, 6.02, 16.008], [4.052, 1.639, 14.645], [7.112, 9.468, 15.338], [4.857, 4.405, 14.874], [2.417, 3.074, 12.842], [8.657, 3.526, 15.854], [0.123, 8.413, 16.865], [0.791, 3.29, 16.234], [4.874, 7.96, 14.274], [6.104, 0.232, 15.386], [8.15, 1.285, 17.262], [4.703, 2.864, 15.554], [6.101, 4.211, 13.678], [8.766, 7.439, 14.003], [4.123, 6.744, 13.88], [4.031, 3.912, 11.631], [7.767, 1.849, 15.184], [1.61, 8.015, 14.414]]}, "run_times": ["melt and quench of 2 cells with the learned potential PET-MAD, 64 runs (163 atoms): 3,108 to 7,064 s each on 4 vCPUs (AMD EPYC).", "r²SCAN relaxation, 128 runs (163 atoms): 104 to 1,560 s each on 16 vCPUs (AMD EPYC, Intel Xeon).", "HSE06 single point, 4 runs (163 atoms): 369 to 661 s each on 16 vCPUs (AMD EPYC, Intel Xeon)."]}